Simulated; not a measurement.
{"formula": "CsWOBr4", "space_group": "C2", "property": "orbital make-up of the electronic states", "method": {"name": "r²SCAN+U+rVV10 (U = 3 eV on W), with Löwdin's projections of the states", "program": "our DFT code", "known_error": "In our tests on eleven compounds of Cr to Ni, VASP's U, which acts on other orbitals than our DFT code's, gave the d states 1 to 9 points more of the valence edge, in one made the lowest empty state another band's, and moved the d states' centre up by up to 0.4 eV and the anion's p down by up to 0.6 in the five where those were compared, while another choice of orbitals often changes a share by 10 to 60% of itself."}, "notes": ["Our DFT code projects the states on free atoms' orbitals, made orthogonal by Löwdin's method, and our own script averages over energy, so counts and shares are approximate.", "A shell's centre is the mean energy of the middle 80% of its filled states, over all its element's atoms, and its marks are the means around their 10% and 90% points. Its count includes its share of the bonds, so a formally empty shell has one too.", "What a shell has below the lowest energy that is counted, as in the 2s bands of N, O and F, is left out, so its count can be short.", "Energies are from the valence-band top, and states are counted down to −12 eV, or −17 for Cs 5p. A shell may have gaps between its marks, so its centre is a mean and needn't be a level. Weight in a distant band can pull a mark far out, and the centre too.", "The U lowers the filled states of the shell that it acts on and raises the empty ones, so these figures depend on its size.", "The shares of the highest filled and the lowest empty state are means over any states that are degenerate with them. Those within 0.3 eV can differ, since a flatter band nearby can outweigh that state.", "The rest of the states lies in shells that aren't named, such as most elements' outer s, or in no orbital, as between the atoms. Most metals' empty p shells aren't projected on, so their neighbours' counts and shares take in part of that weight.", "The empty d shell of Cs isn't projected on, so the other atoms' shares take in part of that weight.", "These states are calculated without spin–orbit coupling, which would split Br 4p, Cs 5p and W 5d.", "The remaining notes are on the crystal's structure and ground state.", "The magnetic orders were compared without spin–orbit coupling, which is strong on W, and can change which is lowest.", "r²SCAN+U+rVV10 can choose the wrong magnetic order, or give one to a crystal that really has none.", "A U can give moments to a compound with one d electron that really has none, as it does the metal SrVO₃, and VO₂, whose ions really pair."], "caution": "The crystal's structure or ground state is in some doubt; see the notes after the results.", "structure": {"cell": {"a": 13.082, "b": 3.942, "c": 8.457, "beta": 110.6}, "sites": [["Cs", "2a", 0, 0, 0], ["W", "2b", 0, 0.5757, 0.5], ["O", "2b", 0, 0.0185, 0.5], ["Br", "4c", 0.1386, 0.496, 0.3592], ["Br", "4c", 0.1522, 0.5035, 0.7858]], "relaxed_in": "r²SCAN+U+rVV10 (U = 3 eV on W)", "starting_structure": "a calculated one, made by putting other elements into a structure from the Materials Project or the Crystallography Open Database and relaxing it with the learned potential PET-OMat"}, "values": {"filled_shells": {"Cs 5p": {"electrons_per_atom": 6.0, "centre_eV": -7.29, "lower_mark_eV": -7.7, "upper_mark_eV": -6.8}, "W 5d": {"electrons_per_atom": 3.7, "centre_eV": -3.88, "lower_mark_eV": -5.8, "upper_mark_eV": -1.0}, "O 2p": {"electrons_per_atom": 4.7, "centre_eV": -4.76, "lower_mark_eV": -6.9, "upper_mark_eV": -2.5}, "Br 4p": {"electrons_per_atom": 5.4, "centre_eV": -1.92, "lower_mark_eV": -4.0, "upper_mark_eV": -0.8}}, "shares_within_0.3_eV_of_the_valence_band_top_percent": {"Br 4p": 67, "W 5d": 29, "the rest": 3}, "shares_within_0.3_eV_of_the_conduction_band_bottom_percent": {"W 5d": 63, "Br 4p": 23, "O 2p": 12, "the rest": 2}, "shares_of_the_highest_filled_state_percent": {"Br 4p": 69, "W 5d": 25, "the rest": 5}, "shares_of_the_lowest_empty_state_percent": {"W 5d": 63, "Br 4p": 25, "O 2p": 10, "the rest": 1}}, "ground_state": {"method": "r²SCAN+U+rVV10", "program": "our DFT code", "energy_above_hull_meV_per_atom": 34, "magnetic_order": "antiferromagnetic", "kind_of_order_is_decided_in_this_method": false}, "notes_on_the_results": {"notes": ["The highest energy at which Cs 5p holds most of the states is −6.79 eV, with no empty range between that and the next filled states.", "The remaining notes are on the crystal's structure and ground state.", "The crystal's strongest bonds, judged by their lengths, formed layers before its relaxation, and now form a three-dimensional network.", "The magnetic order is undecided, since the lowest states are too close to rank with confidence.", "The gap depends on the order: in r²SCAN+U+rVV10 and on the same k-points, another state, with a net moment of 1.0 μB per formula unit, has a gap that is 0.16 eV narrower.", "The electrons with a U may settle in several states, and this is the lowest that a search found in this cell.", "The gap in r²SCAN+U+rVV10 may be too narrow, but a U on Mo or W can also open a gap in a crystal that is really a metal."]}, "run_times": {"this_property": ["Our DFT code, r²SCAN+U+rVV10 single point with density of states (14 atoms, 7×7×7 k-mesh, 15×15×15 k-mesh for the density of states, spin-polarised): 23 min on 16 vCPUs (Intel Xeon)."]}}